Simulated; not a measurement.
{"formula": "Cu4CrSe4", "space_group": "I-42m", "property": "phonon spectrum", "method": {"name": "harmonic phonons by finite displacements in r²SCAN", "program": "The DFT code for the forces and phonopy 4.13 for the interpolation, with our own scripts for the force constants and sums", "known_error": "In our tests on crystals that r²SCAN makes magnetic metals, the highest optical frequency at Γ, without any longitudinal shift, was typically 4% from the measured one and at worst 19% (12 crystals), but it gave a stable ferromagnet (hcp Co) a large imaginary mode in two programs."}, "notes": ["The force constants are from frozen waves at 4 distinct wavevectors, on a superlattice that is at least 11 Å across.", "The electrons are smeared by 0.15 eV, which weakens any anomaly that comes from the Fermi surface.", "The sums over the modes are given whether or not the crystal survives to each temperature, and leave out anharmonicity, thermal expansion, the electrons' part and the spins' part.", "The k-points can move a metal's low modes far: in our tests a denser mesh raised one by half in one metal, and made a large imaginary one real in another.", "An instability that the Fermi surface causes between the calculated wavevectors could be missed, as could a weak one to a uniform strain.", "The Debye temperature is that of a Debye spectrum with the same mean frequency, and can lie far from the usual one, which rests on the sound waves.", "The dispersion's lines are in the reciprocal axes of the conventional cell, and run from Γ up to the wave that doubles the primitive cell. A point with * is interpolated, which is least sure for the lowest branches, and can make a real mode imaginary.", "Wavevectors q are in the reciprocal axes of the conventional cell.", "The remaining notes are on the crystal's structure and ground state.", "r²SCAN can give a metal moments that are too large, or that the real one lacks, and can choose the wrong order."], "structure": {"cell": {"a": 5.578, "c": 11.234}, "sites": [["Cu", "4c", 0, 0.5, 0], ["Cu", "4e", 0, 0, 0.2461], ["Cr", "2a", 0, 0, 0], ["Se", "8i", 0.2502, 0.2502, 0.1252]], "relaxed_in": "r²SCAN", "starting_structure": "a calculated one from the Alexandria database"}, "values": {"has_imaginary_modes": false, "highest_frequency_cm-1": 278, "optical_frequencies_at_gamma_cm-1": [65, 65, 73, 92, 92, 92, 136, 138, 138, 144, 144, 152, 161, 180, 185, 186, 186, 186, 194, 194, 209, 272, 272, 273], "frequencies_at_zone_boundary_cm-1": {"q = (1/2, 1/2, 0)": [43, 45, 53, 61, 67, 73, 81, 83, 116, 118, 123, 129, 138, 144, 151, 179, 181, 181, 182, 182, 186, 192, 192, 206, 262, 265, 274], "q = (1/2, 0, 1/2)": [47, 49, 63, 64, 74, 83, 83, 95, 105, 110, 129, 136, 142, 147, 154, 164, 177, 182, 183, 184, 187, 192, 196, 196, 265, 272, 273], "q = (0, 0, 1)": [49, 49, 58, 58, 63, 82, 87, 87, 108, 116, 138, 138, 142, 150, 150, 166, 175, 182, 183, 183, 189, 192, 194, 194, 269, 269, 278]}, "dispersion_cm-1": {"(ζ, 0, 0)": {"ζ = 0": [0, 0, 0, 65, 65, 73, 92, 92, 92, 136, 138, 138, 144, 144, 152, 161, 180, 185, 186, 186, 187, 194, 194, 209, 272, 272, 273], "ζ = 1/2*": [43, 54, 62, 69, 72, 75, 87, 95, 103, 117, 124, 139, 140, 145, 155, 164, 177, 182, 183, 184, 187, 193, 196, 197, 267, 267, 275], "ζ = 1": [49, 49, 58, 58, 63, 82, 87, 87, 108, 116, 138, 138, 142, 150, 150, 166, 175, 182, 183, 183, 189, 192, 194, 194, 269, 269, 278]}, "(ζ, ζ, 0)": {"ζ = 0": [0, 0, 0, 65, 65, 73, 92, 92, 92, 136, 138, 138, 144, 144, 152, 161, 180, 185, 186, 186, 187, 194, 194, 209, 272, 272, 273], "ζ = 1/4*": [36, 44, 56, 64, 65, 72, 90, 93, 94, 125, 128, 137, 140, 143, 151, 172, 174, 183, 185, 186, 186, 193, 193, 206, 267, 269, 273], "ζ = 1/2": [43, 45, 53, 61, 67, 73, 81, 83, 116, 118, 123, 129, 138, 144, 151, 179, 181, 181, 182, 182, 186, 192, 192, 206, 262, 265, 274]}, "(0, 0, ζ)": {"ζ = 0": [0, 0, 0, 65, 65, 73, 92, 92, 92, 136, 138, 138, 144, 144, 152, 161, 180, 185, 186, 186, 187, 194, 194, 209, 272, 272, 273], "ζ = 1/2*": [32, 32, 57, 62, 62, 68, 90, 90, 92, 133, 138, 138, 147, 147, 148, 163, 178, 185, 185, 185, 187, 194, 194, 200, 270, 270, 275], "ζ = 1": [49, 49, 58, 58, 63, 82, 87, 87, 108, 116, 138, 138, 142, 150, 150, 166, 175, 182, 183, 183, 189, 192, 194, 194, 269, 269, 278]}}, "density_of_states": {"bin_width_cm-1": 20, "percent_of_modes": [0, 1, 9, 11, 9, 4, 10, 11, 7, 24, 2, 0, 0, 11]}, "mean_frequency_cm-1": 146, "mean_frequency_by_element_cm-1": {"Cu": 125, "Cr": 206, "Se": 151}, "debye_temperature_of_the_mean_frequency_K": 279, "widest_gap_cm-1": 53, "branch_groups": [{"branches": 15, "range_cm-1": [0, 155], "kinetic_energy_percent": {"Cu": 55, "Se": 36}}, {"branches": 9, "range_cm-1": [161, 209], "kinetic_energy_percent": {"Se": 61, "Cu": 39}}, {"branches": 3, "range_cm-1": [262, 278], "kinetic_energy_percent": {"Cr": 54, "Se": 39}}], "zero_point_energy_meV_per_atom": 27.1, "vibrational_free_energy_meV_per_atom": {"50 K": 26, "100 K": 21, "200 K": -1, "298 K": -35, "600 K": -181, "1000 K": -436}, "vibrational_entropy_J_per_K_mol_atoms": {"50 K": 5.0, "100 K": 14.2, "200 K": 28.2, "298 K": 37.4, "600 K": 54.4, "1000 K": 67.1}, "isochoric_heat_capacity_J_per_K_mol_atoms": {"50 K": 8.9, "100 K": 17.3, "200 K": 22.5, "298 K": 23.8, "600 K": 24.6, "1000 K": 24.8}, "isochoric_specific_heat_at_298_K_J_per_g_K": 0.344, "mean_on_site_force_constant_N_per_m": {"Cu": 70, "Cr": 147, "Se": 126}, "rms_displacement_along_one_axis_at_298_K_Å": {"Cu": 0.124, "Cr": 0.092, "Se": 0.105}, "rms_displacement_along_one_axis_at_0_K_Å": {"Cu": 0.052, "Cr": 0.044, "Se": 0.044}, "rms_displacement_by_axis_at_298_K_Å": {"Cu": {"c": 0.123, "perpendicular to c": 0.125}, "Cr": {"c": 0.09, "perpendicular to c": 0.093}, "Se": {"c": 0.105, "perpendicular to c": 0.105}}}, "ground_state": {"method": "r²SCAN", "program": "dft", "energy_above_hull_meV_per_atom": 89, "magnetic_order": "ferromagnetic"}, "notes_on_the_results": {"notes": ["The zone's boundary is listed only where a wave doubles the cell. The softest mode there has 50% of its kinetic energy on Cu and 50% on Se, and moves the atoms mostly perpendicular to c. Cu moves furthest.", "The forces are those of its calculated ferromagnetic order at 0 K."]}, "run_times": {"this_property": ["r²SCAN single point (9 atoms, 8×8×8 k-mesh, spin-polarised): 82 s on 4 vCPUs (AMD EPYC).", "r²SCAN single point, 39 runs (spin-polarised): from 37 s (9 atoms, 8×8×8 k-mesh) to 3.1 min (18 atoms, 256 k-points) on 16 vCPUs, summing to 75 min.", "phonopy, phonon spectrum and thermal properties from given force constants (9 atoms): 2 s on 4 vCPUs (AMD EPYC).", "phonopy, phonon density of states from given force constants (9 atoms): 2 s on 4 vCPUs (AMD EPYC).", "phonopy, phonon dispersion from given force constants (9 atoms): 2 s on 4 vCPUs (AMD EPYC).", "Together these used 20 vCPU-hours."]}}